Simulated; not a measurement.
{"formula": "C6H19N7O4", "space_group": "P-1", "property": "Bader charges", "method": {"name": "r²SCAN+rVV10, with Bader's analysis of the density", "program": "our DFT code", "known_error": "In our tests on over 100 crystals, our DFT code's and VASP's mean charges of an element differed by 0.01 e in the median, and by about 0.3 e at most, in perchlorates, where our DFT code's match a calculation with all the electrons."}, "notes": ["Sites are numbered by element in the order of the structure's list, and are given only where an element's atoms differ by 0.05 e or more.", "A Bader charge is not an oxidation state: in a salt it's usually smaller, and in an alloy it also counts how the atoms share the space.", "Our own script averages the atoms' charges, and gives any maximum of the density on a bond between two like atoms of a non-metal or metalloid to those atoms.", "The remaining notes are on the crystal's structure and ground state.", "In a crystal of molecules, the gap in r²SCAN+rVV10 was typically 35 to 45% narrower than by G₀W₀ in our tests."], "structure": {"cell": {"a": 7.098, "b": 10.025, "c": 10.897, "alpha": 64.06, "beta": 76.13, "gamma": 66.18}, "sites": [["C", "2i", 0.0366, 0.4594, 0.1968], ["C", "2i", 0.1573, 0.7759, 0.3438], ["C", "2i", 0.1889, 0.0189, 0.1475], ["C", "2i", 0.2826, 0.776, 0.1156], ["C", "2i", 0.3426, 0.2088, 0.6686], ["C", "2i", 0.4166, 0.6748, 0.7259], ["H", "2i", 0.0607, 0.4839, 0.6363], ["H", "2i", -0.0072, 0.8336, 0.3654], ["H", "2i", 0.0554, 0.0896, 0.0859], ["H", "2i", 0.1855, 0.3674, 0.3706], ["H", "2i", 0.1656, 0.3723, 0.0486], ["H", "2i", 0.1868, 0.6521, 0.3677], ["H", "2i", 0.163, 0.0536, 0.2333], ["H", "2i", 0.2147, 0.2529, 0.8389], ["H", "2i", 0.2456, 0.7841, 0.4079], ["H", "2i", 0.2481, 0.5669, 0.8916], ["H", "2i", 0.3125, 0.2849, 0.1924], ["H", "2i", 0.2945, 0.6513, 0.1658], ["H", "2i", 0.3265, 0.0411, 0.0848], ["H", "2i", 0.2941, 0.0519, 0.8646], ["H", "2i", 0.3226, 0.7096, 0.9039], ["H", "2i", 0.3499, 0.5096, 0.6957], ["H", "2i", 0.4707, 0.132, 0.5147], ["H", "2i", 0.446, -0.018, 0.6714], ["H", "2i", 0.4957, 0.3924, 0.4358], ["O", "2i", 0.1218, 0.4394, 0.866], ["O", "2i", 0.3168, 0.3517, 0.5928], ["O", "2i", 0.327, 0.8372, 0.9907], ["O", "2i", 0.4932, 0.2243, 0.3256], ["N", "2i", 0.0628, 0.452, 0.3183], ["N", "2i", 0.1804, 0.3575, 0.1447], ["N", "2i", 0.2178, 0.8518, 0.2002], ["N", "2i", 0.2708, 0.1664, 0.8009], ["N", "2i", 0.3227, 0.6459, 0.8524], ["N", "2i", 0.4439, 0.0947, 0.6185], ["N", "2i", 0.4171, 0.5932, 0.6554]], "relaxed_in": "r²SCAN+rVV10", "starting_structure": "a measured one from the Crystallography Open Database"}, "values": {"mean_charges_e": {"C": 1.37, "H": 0.33, "O": -1.29, "N": -1.34}, "charges_of_unlike_sites_e": {"C1": 2.01, "C2": 0.34, "C3": 0.32, "C4": 1.51, "C5": 2.01, "C6": 2.02, "H1": 0.5, "H2": 0.04, "H3": 0.05, "H4": 0.47, "H5": 0.5, "H6": 0.06, "H7": 0.06, "H8": 0.5, "H9": 0.06, "H10": 0.48, "H11": 0.49, "H12": 0.08, "H13": 0.06, "H14": 0.49, "H15": 0.5, "H16": 0.47, "H17": 0.49, "H18": 0.48, "H19": 0.51, "N1": -1.33, "N2": -1.35, "N3": -1.3, "N4": -1.35, "N5": -1.34, "N6": -1.34, "N7": -1.34}, "mean_basin_volumes_Å3": {"C": 6.3, "H": 4.2, "O": 16.9, "N": 16.5}}, "ground_state": {"method": "r²SCAN+rVV10", "program": "our DFT code", "energy_above_hull_meV_per_atom": 56, "magnetic_order": "none"}, "notes_on_the_results": {"notes": ["The basins leave out 6% of the cell, where the density is under 0.001 electrons per bohr³.", "The remaining notes are on the crystal's structure and ground state.", "Its volume ends 8% smaller than in the measured structure from which it began. The calculation leaves out thermal and zero-point expansion."]}, "run_times": {"this_property": ["Our DFT code, r²SCAN+rVV10 single point with Bader charges (72 atoms, 72 k-points): 61 s on 16 vCPUs (Intel Xeon)."]}}